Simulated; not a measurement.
{"formula": "Na2MoO4", "space_group": "Fd-3m", "property": "the electronic and static permittivities, Born charges and optical vibrations at Γ", "method": {"name": "the dielectric response, starting from the crystal as relaxed in PBE0", "program": "our DFT code", "run_in": "PBE0", "as_run": ["Our DFT code calculated the response to a field and the vibrations at Γ by perturbation theory in PBE0, for the relaxed crystal. The force constants come from a coarser k-mesh than usual, and are corrected by the change that r²SCAN shows between the two."], "by_quantity": ["birefringence: PBE0, of the electrons alone, at long wavelengths; in size", "refractive index: PBE0, of the electrons alone, at long wavelengths"], "in_general": "Perturbation theory gives the electronic permittivity and, except in most magnets, the Born charges. Where it can't take the ground state's functional, another stands in. Harmonic vibrations give the ions' part. Against measurements, r²SCAN's electronic permittivity was typically 5% off (HSE06's 2%), at worst 31% high or 66% low, and the top frequency 3%. Across 120 crystals, r²SCAN's static permittivity was typically 4% off below 20, and 21% above. Our DFT code gives the electrons' response and force constants. A repeat uses VASP. Our own scripts take slopes where runs give only forces or Berry phases, impose symmetry and sum rules, find the modes, and apply Gonze and Lee's formulas."}, "notes": ["Our DFT code calculated the response to a field and the vibrations at Γ by perturbation theory in PBE0, for the relaxed crystal. The force constants come from a coarser k-mesh than usual, and are corrected by the change that r²SCAN shows between the two."], "values": {"electronic_permittivity": 2.7, "static_permittivity": 6.5, "refractive_index": 1.642, "birefringence": 0, "lowest_optical_vibration_at_Γ_in_cm⁻¹": 115, "highest_vibration_at_Γ_without_the_longitudinal_shift_in_cm⁻¹": 939, "highest_vibration_at_Γ_with_the_longitudinal_shift_in_cm⁻¹": 939}, "structure": {"origin_choice": 2, "cell": {"a": 9.116}, "sites": [["Na", "16c", 0, 0, 0], ["Mo", "8b", 0.375, 0.375, 0.375], ["O", "32e", 0.2635, 0.2635, 0.2635]], "relaxed_in": "PBE0", "starting_structure": "a measured one from the Crystallography Open Database"}, "notes_on_the_results": {"notes": ["Electronic permittivity ε∞, with the ions held: 2.70. Well below the gap and above the vibrations, the mean gives a refractive index of 1.642.", "Born charges in e, as means over directions: Na +1.26 (principal values +0.77, +1.50 and +1.50), Mo +3.55, O −1.52 (principal values −2.76, −0.89 and −0.89).", "Static permittivity, with the ions free and the cell held: 6.47. Of the 3.78 that the ions add to the mean, 1.41 comes from the vibration at 169 cm⁻¹ (kinetic energy 80% Na and 16% Mo), 1.39 from that at 213 cm⁻¹ (94% Na) and 0.55 from that at 850 cm⁻¹ (78% O and 22% Mo). The polar vibrations' mean frequency, weighted by what each adds and taken over inverse squares, is 211 cm⁻¹.", "Optical vibrations at Γ, without the longitudinal shift, in cm⁻¹: 115 (×3), 121 (×3), 169* (×3), 169 (×3), 192 (×2), 213* (×3), 229 (×3), 279, 312 (×2), 314* (×3), 382 (×2), 395 (×3), 828 (×3), 850* (×3), 933, 939. Those marked * are infrared-active. The lowest one's kinetic energy is 68% Mo and 32% O, and the highest one's 100% O. With the field that a long polar wave brings, the polar vibrations reach 938 cm⁻¹ at most, so the highest frequency is still the 939 of one that isn't polar."]}, "run_times": {"this_calculation": ["Our DFT code, PBE0 DFPT Γ-point phonons with their ground state (14 atoms, 3×3×3 k-mesh): 95 s on 16 vCPUs (AMD EPYC).", "Our DFT code, r²SCAN DFPT Γ-point phonons with their ground state (14 atoms, 3×3×3 k-mesh): 72 s on 4 vCPUs (Intel Xeon).", "Our DFT code, r²SCAN DFPT Γ-point phonons with their ground state (14 atoms, 4×4×4 k-mesh): 36 s on 16 vCPUs (AMD EPYC).", "Our DFT code, PBE0 single point (14 atoms, 16 k-points): 7 s on 16 vCPUs (AMD EPYC).", "Our DFT code, PBE0 DFPT permittivity and Born charges with their ground state (14 atoms, 16 k-points): 77 s on 16 vCPUs (Intel Xeon).", "Together these used 62 vCPU-minutes."]}}